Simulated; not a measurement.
{"material": "amorphous Hf₀.₇Si₀.₃O₂ on InGaSb₂", "family": "amorphous insulators on silicon, germanium and other cubic channels", "design": {"channel": "InGaSb2", "host": "Hf", "guest": "Si", "share": 0.3, "nitrogen": 0}, "what": "one cell of amorphous Hf₀.₇Si₀.₃O₂", "formula": "Hf24O68Si10", "method": "Quenched from the melt with the learned potential PET-MAD, which also gave the vibrations, and relaxed with its cell in r²SCAN (our DFT code). The gap with vibrations is from one snapshot, so its difference from the gap at rest is noisy. A gap is at Γ. It passes over one filled level for every 20 anions, and up to as many empty ones that are spread over fewer than ten atoms. The optical permittivity is from r²SCAN in VASP.", "check_against_measurements": {"summary": "This method failed its check, against internal photoemission from one group on 12 channels and photoemission from seven groups on silicon. Between channels, a change in the insulator's conduction edge over the channel's valence edge was 0.68 eV off (root mean square), where 0.5 was allowed and predicting no change gives 0.70. A change of insulator was 0.69 eV off for electrons, against 0.64, and 0.87 for holes, against 0.92. Without silica, both were about twice as far off as predicting no change. Against internal photoemission, the conduction edges of insulators other than silica lay 0.5 eV too low on silicon, on average, and 0.5 eV too high on germanium. Barriers for holes were 0.7 eV too high on average, and Al₂O₃'s and HfO₂'s on silicon 0.9 to 2.3 eV too high. Nine of the alloy channels weren't compared, SiGe among them. The channel's gap, which the barrier for electrons subtracts, is unchecked, as are the density, the permittivity and the bonds.", "properties": {}}, "caveats": ["By our own rule, a cell is partly crystallised if its cations' strongest Bragg peak is over half a perfect crystal's. Glassy ones have 0.15 to 0.4 of it, and some lie between.", "The hybrid's gaps of these glasses can miss those of real films by about 2 eV either way. Silica's is 9.9 eV against a measured 8.9 (Afanas'ev and Stesmans, 2000)."], "quench_ps": 13.8, "partly_crystallised": false, "density_g_cm3": 6.48, "optical_permittivity_zz": 3.306, "gap_ev": {"r2scan": 4.589, "hse06": 5.678, "dielectric_dependent_pbe0": 6.931, "dielectric_dependent_pbe0_with_vibrations": 7.068}, "cations": {"Hf": {"anions_around": 5.875, "median_bond_angstrom": 2.089}, "Si": {"anions_around": 4.0, "median_bond_angstrom": 1.632}}, "largest_force_left_ev_angstrom": 0.021, "structure_from_learned_potential": {"lattice_angstrom": [[11.358, 0.0, 0.0], [0.0, 11.358, 0.0], [0.0, 0.0, 11.358]], "sites_fractional": [["Hf", 0.9472, 0.199, 0.0738], ["Hf", 0.7168, 0.4279, 0.0526], ["O", 0.1261, 0.5514, 0.339], ["O", 0.5659, 0.3273, 0.0551], ["Si", 0.0532, 0.0255, 0.5865], ["O", 0.8775, 0.4171, 0.7112], ["O", 0.4227, 0.8338, 0.5151], ["Hf", 0.114, 0.9832, 0.1428], ["O", 0.8852, 0.6718, 0.7443], ["O", 0.6164, 0.9142, 0.6839], ["Hf", 0.9982, 0.1522, 0.3736], ["O", 0.7231, 0.7421, 0.0722], ["O", 0.6085, 0.0623, 0.9104], ["Si", 0.6035, 0.6946, 0.1367], ["Si", 0.2657, 0.3644, 0.631], ["Hf", 0.487, 0.6854, 0.4053], ["O", 0.6782, 0.3426, 0.5402], ["O", 0.0478, 0.8229, 0.1879], ["O", 0.2517, 0.6554, 0.1648], ["O", 0.3299, 0.4512, 0.2361], ["Hf", 0.5692, 0.0778, 0.7012], ["O", 0.1451, 0.1733, 0.0884], ["O", 0.1842, 0.7869, 0.443], ["O", 0.2358, 0.673, 0.6706], ["O", 0.1633, 0.4436, 0.5717], ["O", 0.1405, 0.2562, 0.328], ["O", 0.7983, 0.5527, 0.9418], ["O", 0.3014, 0.2206, 0.6051], ["Hf", 0.2011, 0.2091, 0.9153], ["O", 0.922, 0.2897, 0.2636], ["Si", 0.254, 0.5672, 0.274], ["Hf", 0.0072, 0.888, 0.8627], ["O", 0.3975, 0.0178, 0.701], ["Hf", 0.5145, 0.1616, 0.0279], ["Si", 0.7537, 0.0555, 0.8821], ["O", 0.1501, 0.7868, 0.8588], ["O", 0.5447, 0.1224, 0.5399], ["O", 0.3939, 0.242, 0.188], ["O", 0.0191, 0.2637, 0.9142], ["Si", 0.2143, 0.465, 0.8856], ["Hf", 0.1786, 0.6176, 0.5185], ["O", 0.3852, 0.8203, 0.2953], ["O", 0.3813, 0.0727, 0.3609], ["O", 0.9828, 0.9676, 0.4731], ["Hf", 0.347, 0.796, 0.1298], ["O", 0.0778, 0.5019, 0.8776], ["O", 0.7467, 0.1342, 0.7573], ["O", 0.8842, 0.3672, 0.0625], ["O", 0.9686, 0.0748, 0.2078], ["O", 0.5986, 0.7243, 0.2756], ["Hf", 0.9835, 0.4582, 0.2669], ["O", 0.8925, 0.4503, 0.4364], ["Hf", 0.5155, 0.4095, 0.2343], ["Hf", 0.9272, 0.4194, 0.8871], ["O", 0.5448, 0.2593, 0.7206], ["O", 0.1918, 0.1091, 0.7741], ["Hf", 0.8868, 0.7379, 0.1516], ["O", 0.5292, 0.5157, 0.3666], ["O", 0.1518, 0.9793, 0.3221], ["Hf", 0.7842, 0.7179, 0.8753], ["O", 0.2731, 0.9414, 0.0861], ["O", 0.7328, 0.6077, 0.5667], ["O", 0.5263, 0.264, 0.356], ["O", 0.0401, 0.0086, 0.9789], ["O", 0.0463, 0.1609, 0.5502], ["O", 0.2498, 0.3716, 0.9883], ["O", 0.9301, 0.7666, 0.9736], ["Hf", 0.8928, 0.5627, 0.5978], ["Si", 0.2574, 0.71, 0.8071], ["Hf", 0.0254, 0.83, 0.3756], ["O", 0.2404, 0.365, 0.7763], ["O", 0.3637, 0.1571, 0.9516], ["O", 0.6233, 0.4772, 0.7281], ["O", 0.3223, 0.6131, 0.3949], ["O", 0.0103, 0.9625, 0.7037], ["O", 0.5174, 0.6517, 0.5878], ["O", 0.2872, 0.5863, 0.8792], ["O", 0.1028, 0.4264, 0.1493], ["O", 0.631, 0.7018, 0.7692], ["O", 0.7453, 0.3396, 0.8966], ["Hf", 0.7125, 0.3245, 0.7292], ["Hf", 0.7737, 0.3251, 0.3892], ["Hf", 0.3008, 0.9259, 0.416], ["Si", 0.4634, 0.1524, 0.2814], ["O", 0.4985, 0.756, 0.0632], ["O", 0.6982, 0.3778, 0.2339], ["O", 0.008, 0.6672, 0.5133], ["O", 0.3777, 0.7855, 0.8146], ["O", 0.389, 0.4168, 0.5849], ["O", 0.8087, 0.923, 0.863], ["Hf", 0.5092, 0.2921, 0.5441], ["Hf", 0.2198, 0.307, 0.1864], ["O", 0.206, 0.0018, 0.5724], ["O", 0.8869, 0.5711, 0.1813], ["Hf", 0.4844, 0.8102, 0.681], ["O", 0.591, 0.5501, 0.1196], ["Si", 0.6293, 0.6006, 0.6648], ["Si", 0.2792, 0.089, 0.6663], ["O", 0.5444, 0.0851, 0.1853], ["O", 0.8157, 0.1208, 0.9933], ["O", 0.8699, 0.7795, 0.3182], ["O", 0.8323, 0.1726, 0.4276]]}, "structure_after_r2scan": {"lattice_angstrom": [[11.77, 0.441, 0.265], [0.441, 11.161, 0.388], [0.265, 0.388, 11.062]], "sites_fractional": [["Hf", 0.949, 0.171, 0.0226], ["Hf", 0.6985, 0.4112, 0.0487], ["O", 0.1441, 0.5574, 0.3459], ["O", 0.5301, 0.3582, 0.0827], ["Si", 0.0434, 0.0234, 0.5783], ["O", 0.8699, 0.3907, 0.7338], ["O", 0.4081, 0.8309, 0.5138], ["Hf", 0.119, 0.9801, 0.1504], ["O", 0.9063, 0.6175, 0.7745], ["O", 0.5882, 0.9439, 0.7041], ["Hf", 0.9966, 0.1592, 0.3561], ["O", 0.7393, 0.74, 0.0802], ["O", 0.6128, 0.0572, 0.9196], ["Si", 0.6161, 0.7042, 0.14], ["Si", 0.2325, 0.3602, 0.6321], ["Hf", 0.4853, 0.6875, 0.4146], ["O", 0.6793, 0.3421, 0.5438], ["O", 0.0484, 0.8225, 0.2096], ["O", 0.2809, 0.6519, 0.153], ["O", 0.3343, 0.4351, 0.2473], ["Hf", 0.5185, 0.1064, 0.7335], ["O", 0.1605, 0.1656, 0.0852], ["O", 0.1776, 0.7907, 0.4367], ["O", 0.2516, 0.6709, 0.6669], ["O", 0.1219, 0.4526, 0.5966], ["O", 0.1265, 0.2806, 0.3265], ["O", 0.7839, 0.5398, 0.9537], ["O", 0.2511, 0.2172, 0.6086], ["Hf", 0.2243, 0.1955, 0.914], ["O", 0.9225, 0.3141, 0.2646], ["Si", 0.2671, 0.5649, 0.2728], ["Hf", 0.0159, 0.8854, 0.8676], ["O", 0.3768, 0.0082, 0.6875], ["Hf", 0.5268, 0.1916, 0.0161], ["Si", 0.7429, 0.0424, 0.8563], ["O", 0.1592, 0.7857, 0.8531], ["O", 0.5009, 0.1594, 0.5611], ["O", 0.3817, 0.2016, 0.1624], ["O", 0.0433, 0.2697, 0.903], ["Si", 0.2166, 0.4583, 0.8932], ["Hf", 0.1923, 0.6197, 0.5194], ["O", 0.3779, 0.8233, 0.2813], ["O", 0.4028, 0.0553, 0.3596], ["O", 0.9863, 0.9658, 0.4653], ["Hf", 0.3618, 0.7975, 0.1104], ["O", 0.0856, 0.5051, 0.8928], ["O", 0.7164, 0.1329, 0.7344], ["O", 0.861, 0.3339, 0.0293], ["O", 0.9692, 0.0862, 0.1922], ["O", 0.5981, 0.7235, 0.284], ["Hf", 0.0174, 0.4499, 0.2863], ["O", 0.9058, 0.4425, 0.4523], ["Hf", 0.5168, 0.4253, 0.2481], ["Hf", 0.9354, 0.4397, 0.888], ["O", 0.5298, 0.2961, 0.7221], ["O", 0.1857, 0.0825, 0.7939], ["Hf", 0.8961, 0.7406, 0.1612], ["O", 0.5294, 0.5028, 0.4065], ["O", 0.1622, 0.0219, 0.3135], ["Hf", 0.7953, 0.7152, 0.8807], ["O", 0.2654, 0.9358, 0.0617], ["O", 0.7701, 0.6106, 0.5783], ["O", 0.4993, 0.2665, 0.3456], ["O", 0.041, 0.0017, 0.9839], ["O", 0.0295, 0.1624, 0.5393], ["O", 0.2653, 0.355, 0.992], ["O", 0.9394, 0.7604, 0.9745], ["Hf", 0.9204, 0.5312, 0.6042], ["Si", 0.2681, 0.7025, 0.8054], ["Hf", 0.0046, 0.8081, 0.3968], ["O", 0.238, 0.3597, 0.7818], ["O", 0.4006, 0.1588, 0.896], ["O", 0.6351, 0.4933, 0.7369], ["O", 0.3317, 0.6149, 0.3886], ["O", 0.9989, 0.9602, 0.7023], ["O", 0.5526, 0.6784, 0.5871], ["O", 0.2914, 0.5727, 0.8817], ["O", 0.1232, 0.446, 0.145], ["O", 0.661, 0.7171, 0.7714], ["O", 0.6635, 0.2955, 0.9216], ["Hf", 0.6996, 0.3224, 0.7357], ["Hf", 0.7842, 0.3354, 0.3895], ["Hf", 0.2937, 0.9299, 0.4036], ["Si", 0.4686, 0.1484, 0.2711], ["O", 0.5225, 0.7828, 0.0602], ["O", 0.692, 0.3704, 0.2375], ["O", 0.0157, 0.6647, 0.5245], ["O", 0.3831, 0.771, 0.8175], ["O", 0.341, 0.4208, 0.5653], ["O", 0.802, 0.9051, 0.845], ["Hf", 0.5046, 0.3303, 0.5406], ["Hf", 0.2271, 0.3029, 0.1785], ["O", 0.1907, 0.9959, 0.5719], ["O", 0.9171, 0.5737, 0.1981], ["Hf", 0.4798, 0.8329, 0.6787], ["O", 0.5962, 0.562, 0.1276], ["Si", 0.6593, 0.6189, 0.6691], ["Si", 0.2533, 0.0777, 0.6654], ["O", 0.5729, 0.1077, 0.1771], ["O", 0.8317, 0.104, 0.937], ["O", 0.859, 0.7846, 0.3276], ["O", 0.833, 0.1719, 0.4178]]}, "run_times": ["r²SCAN and HSE06 on the channel's crystal in our DFT code (8 atoms): 296 s on 16 vCPUs (Intel Xeon).", "melt, quench and vibrations of the glass with PET-MAD, 6 runs (102 atoms): 1,969 to 2,621 s each on 4 vCPUs (AMD EPYC).", "r²SCAN relaxation of the glass in our DFT code, 6 runs (102 atoms): 174 to 953 s each on 16 vCPUs (AMD EPYC, Intel Xeon).", "levels of the glass in our DFT code, once with HSE06 and twice with dielectric-dependent PBE0, 6 runs (102 atoms): 341 to 704 s each on 16 vCPUs (AMD EPYC, Intel Xeon).", "melt and quench of the insulator on the channel with PET-MAD, 10 runs (271 atoms): 884 to 1,641 s each on 16 vCPUs (AMD EPYC, Intel Xeon).", "r²SCAN relaxation of the stack in our DFT code, 10 runs (271 atoms): 520 to 1,598 s each on 16 vCPUs (AMD EPYC, Intel Xeon)."]}